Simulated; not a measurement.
{"formula": "ZnSiAsP", "space_group": "Cc", "property": "point defect", "of": {"defect": "Li on Zn's site"}, "method": {"name": "DD-RSH-CAM supercell at one k-point, with the atoms held where r²SCAN left them after a search in PBEsol, and corrected for its size", "program": "VASP 6.6.1, with our DFT code for the band gap and the permittivities, and pydefect 0.10.1 for the correction", "known_error": "Four deep acceptors' levels were 0.4 to 1.2 eV deeper than measured."}, "notes": ["Charges from +1 to −1 were calculated, in a supercell of 48 atoms whose images lie 10.2 Å apart. There, at one mean-value k-point, away from Γ, VASP relaxed seven defect structures with PBEsol, and then, with r²SCAN, the best at each charge that the defect held. A relaxation stops, often at its first step in the second functional, once it is predicted to gain under 4 meV more in the first or 8 meV in the second, and that gain is counted. One that runs out of steps may have up to 50 meV left. The size correction (after Kumagai and Oba) uses a static permittivity of 11.8 to 12.0 by axis.", "Only the nearest neighbours are listed, so longer bonds may be left out.", "The remaining notes are on the crystal's structure and ground state.", "The gap in r²SCAN is typically 20 to 30% too narrow, by our tests."], "caution": "Some of these results are doubtful; see the notes after them.", "structure": {"cell": {"a": 7.771, "b": 7.766, "c": 6.576, "beta": 125.75}, "sites": [["Zn", "4a", 0, 0.1338, 0], ["Si", "4a", 0.0137, 0.3803, 0.4998], ["As", "4a", 0.1403, 0.1307, 0.7499], ["P", "4a", 0.1256, 0.3842, 0.2502]], "relaxed_in": "r²SCAN", "starting_structure": "a calculated one from the Open Quantum Materials Database"}, "values": {"host_band_gap_eV": 1.84, "stable_charges": [0, -1], "transition_levels": [{"charges": "0/-1", "above_valence_band_eV": null, "below_conduction_band_eV": null}]}, "ground_state": {"method": "r²SCAN", "program": "our DFT code", "energy_above_hull_meV_per_atom": 4, "magnetic_order": "none"}, "notes_on_the_results": {"notes": ["VASP then ran DD-RSH-CAM on two of the defect's structures and on the perfect cell, with the atoms held. Those are the states that were stable in r²SCAN or might become so, and the hybrid hasn't tested any other charge. The valence-band top is the perfect cell's highest level, moved by r²SCAN's step from its k-point to the true top, and the gap of 1.8 eV is DD-RSH-CAM's by our DFT code. DD-RSH-CAM's share of exact exchange falls from 100% at short range to 10% at long range, which is the inverse of the crystal's electronic permittivity, and is half way between at 0.4 Å.", "A carrier is widely spread in the hybrid. In so small a cell its exchange with itself and the size correction then make its level too deep, so that isn't settled. In our tests such acceptors came out 0.15 to 0.35 eV deeper than measured.", "As the Fermi level rises through the gap, the defect's charge goes from 0 to −1. (0/−1) isn't settled, and came out 0.11 eV above the valence-band top and 1.73 eV below the conduction-band bottom. No positive state was found to be stable in the gap.", "Counting from the valence-band top, the study from r²SCAN's energies, in HSE06's gap of 1.8 eV, has (0/−1) shallow, about 0.032 eV from the valence-band top by a hydrogen-like model.", "At a charge of −1, it has 2 P at 2.38 Å and 2 As at 2.44 Å, where Zn had 2 P at 2.36 Å and 2 As at 2.45 Å. At a charge of 0, with one unpaired electron and 33% of the atoms' spin on two As, it has 2 P at 2.36 Å and 2 As at 2.46 Å, where Zn had 2 P at 2.36 Å and 2 As at 2.45 Å.", "At a charge of 0 a carrier has a wide orbital, which in so small a cell gains up to 0.19 eV too much by exchange with itself, so it may be bound that much less."]}, "run_times": {"this_property": ["Our DFT code, r²SCAN DFPT permittivity and Born charges with their ground state (8 atoms, 128 k-points, 432-point k-mesh for the density and further k-points of its own for the field's response): 2.7 min on 16 vCPUs (Intel Xeon).", "Our DFT code, RPA@r²SCAN dielectric matrix at one q-point with its ground state (8 atoms, 4 k-points, 672 empty bands, 150 eV screening cutoff): 18 s on 16 vCPUs (AMD EPYC).", "Our DFT code, DD-RSH-CAM single point (8 atoms, 100 k-points): 60 s on 16 vCPUs (AMD EPYC).", "Our DFT code, DD-RSH-CAM's screened stand-in single point with band energies (8 atoms, 100 k-points, bands at 3 k-points): 99 s on 16 vCPUs (AMD EPYC).", "Our DFT code, r²SCAN single point (8 atoms, 60 k-points): 10 s on 4 vCPUs (AMD EPYC).", "Our DFT code, HSE06 single point with band energies (8 atoms, 100 k-points, bands at 3 k-points): 83 s on 16 vCPUs (AMD EPYC).", "Our DFT code, r²SCAN single point with band energies (8 atoms, 128 k-points, bands at 4 k-points): 17 s on 4 vCPUs (AMD EPYC).", "Our DFT code, r²SCAN DFPT Γ-point phonons, permittivity and Born charges with their ground state (8 atoms, 128 k-points, 432-point k-mesh for the density and further k-points of its own for the field's response): 75 s on 16 vCPUs (AMD EPYC).", "pydefect, finite-size charge corrections, 7 runs: 2 to 3 s each on 4 vCPUs (AMD EPYC), summing to 15 s.", "Its runs, timed or not, include those on the perfect crystal, and the semilocal search for the defect's structures."]}}